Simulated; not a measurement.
{"formula": "Cr2Rh9Cu", "space_group": "P4/mmm", "property": "magnetic moments under pressure", "method": {"name": "r²SCAN, from cells of slightly less and more volume with the shape and atoms relaxed, at 0 K", "program": "dft", "known_error": "In our tests of r²SCAN on three strongly magnetic metals, the net moment's fall with pressure was within 12% of the measured one in two of them, but three times too small in YFe₂, and in 29 crystals whose d ln m/d ln V was 1 or more, another meta-GGA found no magnetic order in half, and typically differed by a factor of two in the rest."}, "notes": ["The remaining notes are on the crystal's structure and ground state.", "r²SCAN puts the magnetic metals Cr, Fe and Co too low in energy beside many of their compounds, so one that has been made can seem unstable, most of all where that element is among its competing phases.", "r²SCAN can give a metal moments that are too large, or that the real one lacks, and can choose the wrong order."], "values": {"log_moment_slope_with_log_volume": 1.6, "hydrostatic_bulk_modulus_GPa": 239}, "structure": {"cell": {"a": 3.774, "c": 11.331}, "sites": [["Cr", "2g", 0, 0, 0.3297], ["Rh", "1c", 0.5, 0.5, 0], ["Rh", "2e", 0, 0.5, 0.5], ["Rh", "2h", 0.5, 0.5, 0.3346], ["Rh", "4i", 0, 0.5, 0.1679], ["Cu", "1a", 0, 0, 0]], "relaxed_in": "r²SCAN", "starting_structure": "a calculated one from the Alexandria database"}, "ground_state": {"method": "r²SCAN", "program": "dft", "energy_above_hull_meV_per_atom": 19, "magnetic_order": "antiferromagnetic"}, "notes_on_the_results": {"notes": ["With 2% less and more volume (steps of 0.02 in ln V), and the shape and atoms relaxed, in the same magnetic order, the pressure changes by +5.02 and −4.53 GPa, which is a bulk modulus of 239 GPa. Each 1% of volume changes a by 0.34% and c by 0.33%.", "The integral of the spin density's size, which is 0.58 μB per atom, changes by −3.27% when squeezed and by +3.13% when stretched, so d ln m/d ln V is 1.60."]}, "run_times": {"this_property": ["r²SCAN relaxation in a fixed cell, 5 runs (24 atoms, 294 k-points, spin-polarised): from 65 s (1 step) to 2.4 min (4 steps) on 16 vCPUs (Intel Xeon), summing to 8.1 min."]}}